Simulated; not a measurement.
{"formula": "Ni15O16", "space_group": "R-3m", "property": "Bader charges", "method": {"name": "r²SCAN+U (U = 2.4 eV on Ni), with Bader's analysis of the density", "program": "our DFT code", "known_error": "In our tests on over 100 crystals, our DFT code's and VASP's mean charges of an element differed by 0.01 e in the median, and by about 0.3 e at most, in perchlorates, where our DFT code's match a calculation with all the electrons."}, "notes": ["Sites are numbered by element in the order of the structure's list, and are given only where an element's atoms differ by 0.05 e or more.", "A Bader charge is not an oxidation state: in a salt it's usually smaller, and in an alloy it also counts how the atoms share the space.", "Our own script averages the atoms' charges, and gives any maximum of the density on a bond between two like atoms of a non-metal or metalloid to those atoms.", "Electrons between the atoms, as in an electride, count as an atom's unless the density has a maximum there.", "The remaining notes are on the crystal's structure and ground state.", "r²SCAN+U can choose the wrong magnetic order, or give one to a crystal that really has none."], "caution": "The crystal's structure or ground state is in some doubt; see the notes after the results.", "structure": {"cell": {"a": 5.898, "c": 28.748}, "sites": [["Ni", "3a", 0, 0, 0], ["Ni", "6c", 0, 0, 0.2509], ["Ni", "9d", 0.5, 0, 0.5], ["Ni", "9e", 0.5, 0, 0], ["Ni", "18h", 0.1637, 0.8363, 0.581], ["O", "6c", 0, 0, 0.1251], ["O", "6c", 0, 0, 0.3752], ["O", "18h", 0.1549, 0.8451, 0.2113], ["O", "18h", 0.1663, 0.8337, 0.9585]], "relaxed_in": "r²SCAN+U (U = 2.4 eV on Ni)", "starting_structure": "a calculated one from the Materials Project"}, "values": {"mean_charges_e": {"Ni": 1.32, "O": -1.24}, "charges_of_unlike_sites_e": {"Ni1": 1.35, "Ni2": 1.37, "Ni3": 1.32, "Ni4": 1.29, "Ni5": 1.31, "O1": -1.29, "O2": -1.3, "O3": -1.17, "O4": -1.26}, "mean_basin_volumes_Å3": {"Ni": 8.2, "O": 10.3}}, "ground_state": {"method": "r²SCAN+U", "program": "our DFT code", "energy_above_hull_meV_per_atom": 33, "magnetic_order": "ferrimagnetic"}, "notes_on_the_results": {"notes": ["The remaining notes are on the crystal's structure and ground state.", "The ground state's Fermi level lies about 0.6 eV below a gap of about 1.8 eV, with 2 holes between them for every 31 atoms.", "The crystal comes out as a metal with its U, which suits insulators: a U favours moments, and an order of charges or orbitals that would open a gap can be missed."]}, "run_times": {"this_property": ["Our DFT code, r²SCAN+U single point with Bader charges (31 atoms, 864 k-points, spin-polarised): 2.8 min on 16 vCPUs (AMD EPYC)."]}}